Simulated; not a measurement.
{"formula": "Sr2YbNbO6", "space_group": "P2_1/c", "property": "a calculation that gave no result", "of": "the electronic and static permittivities, Born charges and optical vibrations at Γ", "method": {"name": "the dielectric response, starting from the crystal as relaxed in r²SCAN+D3", "program": "our DFT code", "in_general": "Perturbation theory gives the electronic permittivity and, except in most magnets, the Born charges. Where it can't take the ground state's functional, another stands in. Harmonic vibrations give the ions' part. Against measurements, r²SCAN's electronic permittivity was typically 5% off (HSE06's 2%), at worst 31% high or 66% low, and the top frequency 3%. Across 120 crystals, r²SCAN's static permittivity was typically 4% off below 20, and 21% above. Our DFT code gives the electrons' response and force constants. A repeat uses VASP. Our own scripts take slopes where runs give only forces or Berry phases, impose symmetry and sum rules, find the modes, and apply Gonze and Lee's formulas."}, "notes": ["Its times may leave out other runs that it had begun."], "structure": {"cell": {"a": 5.77, "b": 5.815, "c": 9.982, "beta": 125.1}, "sites": [["Sr", "4e", 0.2572, 0.0338, 0.7498], ["Yb", "2a", 0, 0, 0], ["Nb", "2d", 0.5, 0, 0.5], ["O", "4e", 0.1856, 0.0221, 0.263], ["O", "4e", 0.2657, 0.702, 0.0389], ["O", "4e", 0.344, 0.2254, 0.0432]], "relaxed_in": "r²SCAN+D3", "starting_structure": "a measured one from the Crystallography Open Database"}, "notes_on_the_results": {"notes": ["The electrons, or their response, did not reach self-consistency."]}, "run_times": {"this_calculation": ["Our DFT code, r²SCAN+D3 finite-difference Γ-point phonons with their ground state, with its SCF unconverged, 2 runs (40 atoms, 48 k-points, spin-polarised): 8.1 to 13 min each on 16 vCPUs."]}}